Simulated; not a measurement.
{"formula": "CoNi6Sn", "space_group": "P-6m2", "property": "plasma frequency and Fermi velocity", "method": {"name": "r²SCAN", "program": "The DFT code and BoltzTraP2 26.3.1", "known_error": "In our tests on 28 metals, its plasma frequencies missed the measured ones by 13% in the median and were mostly too high, most of all in the magnets Fe and FeSn, at 1.7 and 2.6 times the measured."}, "notes": ["BoltzTraP2 interpolated the bands from 444 irreducible k-points. The sums over the Fermi surface are at 300 K, without spin–orbit coupling. The plasma frequency is Drude's, unscreened. All electrons are taken to have one mean free path λ, which isn't calculated. Correlations that make electrons heavier are left out.", "These are the figures of the magnetic order that is given, and can change much with that order.", "The remaining notes are on the crystal's structure and ground state.", "r²SCAN puts the magnetic metals Cr, Fe and Co too low in energy beside many of their compounds, so one that has been made can seem unstable, most of all where that element is among its competing phases.", "r²SCAN can give a metal moments that are too large, or that the real one lacks, and can choose the wrong order."], "values": {"plasma_frequency_eV": 4.23, "rms_fermi_velocity_1e5_m_per_s": 2.71, "resistivity_times_mean_free_path_1e-16_ohm_m2": 11.3, "lowest_plasma_frequency_eV": 3.9, "highest_plasma_frequency_eV": 4.81, "resistivity_times_mean_free_path_along_best_axis_1e-16_ohm_m2": 9.7, "resistivity_times_mean_free_path_along_worst_axis_1e-16_ohm_m2": 12.4, "spin_polarisation_of_current_percent": 73}, "structure": {"cell": {"a": 5.094, "c": 4.144}, "sites": [["Co", "1a", 0, 0, 0], ["Ni", "3j", 0.5093, 0.4907, 0], ["Ni", "3k", 0.8351, 0.1649, 0.5], ["Sn", "1d", "1/3", "2/3", 0.5]], "relaxed_in": "r²SCAN", "starting_structure": "a calculated one from the Open Quantum Materials Database"}, "ground_state": {"method": "r²SCAN", "program": "dft", "energy_above_hull_meV_per_atom": 85, "magnetic_order": "ferromagnetic"}, "notes_on_the_results": {"notes": ["The plasma frequency is 3.90 eV in the ab plane and 4.81 along c, with a root mean square of 4.23.", "The resistivity times λ is 12.4 × 10⁻¹⁶ Ω m² in the ab plane and 9.70 along c, with a harmonic mean of 11.3.", "The mean plasma frequency is 3.93 eV for the majority spin and 1.55 eV for the minority spin, which add in squares. In these sums the two spins have 0.18 and 0.91 states per eV and atom, with root-mean-square velocities of 6.23 and 1.08 × 10⁵ m/s. With one relaxation time, the current's spin polarisation is 73%, in favour of the majority spin."]}, "run_times": {"this_property": ["r²SCAN single point with band energies, 5 runs (8 atoms, 1,200 k-points, spin-polarised): from 11 s (bands at 72 k-points) to 70 s (bands at 320 k-points) on 16 vCPUs, summing to 2.5 min.", "BoltzTraP2, band interpolation and Boltzmann transport, 3 runs (8 atoms, 14 bands): from 16 s (72 irreducible k-points) to 17 s (444 irreducible k-points) on 4 vCPUs (AMD EPYC), summing to 49 s.", "Together these used 44 vCPU-minutes."]}}